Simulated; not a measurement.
{"film": "amorphous InGaZnO₄ (cooled at 270 K/ps)", "defect": "one F in place of an O", "series": "F atoms in place of O in amorphous InGaZnO₄ (cooled at 270 K/ps), from site to site", "method": "Plane-wave PAW DFT in our DFT code, at the one k-point (¼, ¼, ¼) and at the film's own fixed lattice. r²SCAN found the structures, with the middle of a smooth cutoff at 330 eV in the searches and then at 540 eV. HSE06, DD-PBE0 and HISS are single points at those structures, at 510 eV. DD-PBE0 has 1/ε∞ = 0.279 of exact exchange, by the film's calculated ε∞, and HISS is a double range-separated hybrid. An even number of electrons was relaxed without spin, and then tested for a lower magnetic state in r²SCAN, but not in the hybrids. \"HSE06, relaxed\" is no single point, but has each structure converged again in HSE06. At each charge DFT relaxed starting structures about the site. Where a first round of those gave a form of the wanted sort, with an even number of electrons, a learned potential proposed more. The lowest form of that sort was taken, which needn't be the lowest in the cell. Where hops were searched, it then settled, step by step, into any lower minimum that it reaches with its charge kept, either over less than 0.2 eV or, if that minimum is no hop away, by a way no higher than its lowest hop. The film wasn't annealed about it. At +1 it's the ion F⁻ at the chosen O's site, or within 2.5 Å of it. At −1, r²SCAN searched for a form that traps two further electrons on metals, of which one lies within 4.2 Å of that site or of the ion. Where there is none, or the level (+1/−1) lies over the conduction edge, it's a shallow donor as far as this search shows, and any such trap is at most metastable. Its starts had the ion at or beside its site, so that form and level are for an ion that has had no time to diffuse away. Parting into a neutral vacancy and a distant ion is often lower, and is estimated apart, where both were calculated. That adds the vacancy's formation energy to that of the added ion that is its cell's lowest in r²SCAN, with no interaction or barrier. Charge 0 wasn't searched, since all three traps of one electron that we tested gave it to the band in a larger cell. A formation energy has the Fermi level at the same method's conduction edge, counts F from ½F₂ and O from ½O₂ at rest, and has Kumagai and Oba's correction for a charge's images. A level (q/q′) is the Fermi level at which those charges' lowest forms tie. Unless they say otherwise, levels are counted from the same method's conduction edge in the perfect cell, with its atoms at rest, so a positive one is in the band. The valence edge is that cell's highest filled level, and a level under it means that the holes would rather be in the band. Two charges' forms may lie at different places, and what is calculated from both then includes the energy of that move. The edges are from a 2×2×2 mesh through Γ. Electrons that spread over more than a quarter of the atoms are the band's, and give no value. Atoms' charges and spins, lengths and harmonic wavenumbers are r²SCAN's, the last with all but the defect's own atoms held. A free energy adds the ideal gases, those atoms' modes and an O₂'s spin states, less the chosen O's three modes for each O of the film that those atoms include or replace, and no other change in the film's vibrations or edges. To see whether the glass itself had relaxed, each of r²SCAN's forms was undone and relaxed, which can miss a gain. A form one hop away wasn't, and may include one. It's the end of a hop that was recorded, and others may end lower. In, Ga and Zn count as bonded to O, F or N within 2.65, 2.35 and 2.5 Å, and to Cl within 0.35 more. Two anions are bonded within 2.1 Å, or 2.3 with Cl. A metal's count of O leaves out an added O₂. Its bond to O is broken or made if it passes that length by 0.15 Å on both sides. Coordinates are in Å from the middle of the defect's anions, or from the O that has most of a lone hole, as are a form's distances to the chosen site and to other forms. The film's change leaves out any atom that is added or taken out, with its bonds.", "film's_making": "The film is modelled by 8 cubic, periodic and stoichiometric cells of 168 atoms, with no surface and no hydrogen of their own. A learned potential cooled each from a melt, at 270 K/ps from 1,900 to 700 K, at no pressure. r²SCAN relaxed the cells to zero pressure, though a cube keeps a shear stress of about 1 GPa, and aged them: it put a vacancy (neutral, and +2) or a proton at each O, or a hydride beside each metal atom, relaxed, undid that and relaxed again, and kept any form that was over 0.04 eV lower with no O–O or metal–metal bond. A wider search can still find lower ones. A sputtered or ALD film isn't made so, and its structure may differ.", "known_errors": "At 30 sites of ten such defects in three compositions, r²SCAN's search was repeated with up to twice the starts and other random shakes. Of their 55 forms, 51 kept their energy within 0.05 eV. The other four differed by 0.3 to 0.5 eV (20 to 35% of r²SCAN's mean gap), two each way, so a search can miss a lower form. The two that fell were among the five traps beside F or Cl, so the level (+1/−1) may well be too high, there by 0.15 eV. In cells four times as large, relaxed again in r²SCAN at the lower cutoff and with no new search, 55 formation energies moved by 0.13 eV, and 39 levels by 0.12 (root mean squares; both about 9% of that gap). Those of charged added O, of two holes and of two trapped electrons moved by up to 0.5. At the same structures, 16 r²SCAN levels differed in VASP by 0.04 eV, and 47 formation energies by 0.08 (root mean squares; 3 and 6% of that gap). From each method's conduction edge, 27 two-electron levels of added O, and of N, F or Cl in an O's place, lay on average 0.60 eV higher in r²SCAN than in the RPA with G₀W₀'s edge, and 0.42 higher in HSE06 (20 and 14% of G₀W₀'s gap). DD-PBE0's and HISS's differed from the RPA's by 2 and 4% of it (root mean squares).", "lab_check": "No energy or level of this defect in an amorphous film was compared with a measurement, so those and their trends with composition are unchecked. In crystals, the enthalpies of making ZnF₂ and GaF₃ from their metals' oxides and F₂, with O₂ given off, were compared with measured ones, at 298 K and with r²SCAN's harmonic modes. HSE06's were 2.5% off (0.05 eV for each F; a root mean square), within our bar of 0.2 eV, r²SCAN's and DD-PBE0's 3%, and HISS's 6%. In crystalline In₂O₃ and ZnO, r²SCAN's search found no form that traps further electrons. That agrees with measured films of In₂O₃ and (Mg,Zn)O, in which F is a shallow donor, though most of their F gives no carrier. HSE06's gap of amorphous InGaZnO₄ is 21% under measured ones, and DD-PBE0's and HISS's are 8 to 9% over.", "cell": {"atoms": "In24 Ga24 Zn24 O96", "side_Å": 13.06, "film's_density_g/cm³": 5.75}, "site": "cell 1, site 146 (InGaZn2), an O that was chosen at random, apart from its cell's others", "that_O_in_the_perfect_film": {"its_metals_(and_how_many_O_each_has)": "Ga at 1.90 Å (5 O), Zn at 1.98 Å (4 O), Zn at 2.05 Å (4 O), In at 2.19 Å (5 O)", "Bader_charge_e": -1.28, "electron's_potential_energy_over_the_mean_at_O_eV": -0.05, "atoms_within_3.5_Å_of_it_xyz": "O 0.00 0.00 0.00; Ga 1.69 -0.56 -0.66; Zn -1.21 -1.56 0.06; Zn -0.19 2.05 -0.03; In -0.02 -0.08 2.19; O 2.49 0.23 0.93; O -0.40 -2.12 1.80; O 0.84 -1.59 -2.19; O -0.14 2.06 2.09; O -1.95 2.27 -0.75; O -2.87 -0.88 0.95; O 1.58 2.84 -0.35; O 2.27 -2.36 -0.19; O 2.76 0.30 -1.99"}, "cell's_gap_eV": {"r²SCAN": 1.52, "HSE06": 2.63, "DD-PBE0": 3.61, "HISS": 3.57, "HSE06, relaxed": 2.67}, "calculated_static_permittivity_in_the_correction": 12.3, "charges": [{"charge": "+1", "starting_structures": "26", "it_is": "a fluoride ion", "its_anions": [{"atom": "F", "its_metals_(and_how_many_O_each_has)": "Ga at 1.96 Å (4 O), Zn at 2.24 Å (3 O), In at 2.29 Å (5 O)", "Bader_charge_e": -0.79}], "from_the_chosen_site_Å": 0.23, "film's_change": {"furthest_move": "Zn by 0.71 Å", "move_over_0.5_Å": "2 Zn", "bonds_broken": "2 Zn–O", "bonds_made": "2 In–O and 3 Zn–O"}, "atoms_within_3.5_Å_xyz": "F 0.00 0.00 0.00; Ga 1.76 -0.70 -0.52; Zn -0.21 2.23 0.12; In 0.00 -0.14 2.29; O 2.30 0.11 1.14; O 0.87 -1.71 -1.95; Zn -1.33 -2.38 0.45; O -1.99 2.00 -0.48; O -0.21 -2.13 1.95; O -0.17 1.96 2.22; O 1.61 2.81 -0.11; O 2.71 0.27 -1.81; O -2.81 -1.25 1.20; O 2.42 -2.44 -0.06", "its_own_atoms'_wavenumbers_cm⁻¹": [360, 286, 202], "formation_energy_eV": {"r²SCAN": -1.05, "HSE06": -0.75, "DD-PBE0": -0.34, "HISS": -0.38, "HSE06, relaxed": -0.72}, "of_which_the_images'_correction_in_r²SCAN_eV": 0.1, "to_add_for_a_free_energy_eV": {"against": "1 bar of F₂ and 0.2 bar of O₂"}}, {"charge": "−1", "starting_structures": "42, of which 26 shared their charge with a band, or had no bond to hold it", "it_is": "a fluoride ion, with two electrons trapped near it", "its_anions": [{"atom": "F", "its_metals_(and_how_many_O_each_has)": "Ga at 1.95 Å (4 O), Zn at 2.25 Å (3 O), In at 2.29 Å (5 O)", "Bader_charge_e": -0.79}], "trapped_electrons": {"of_the_highest_filled_level": "Zn with 3 O has 18% (and gains 0.50 e), Zn with 3 O has 14% (and gains 0.35 e), In with 5 O has 8% (and gains 0.27 e)", "closest_of_those_metals": "Zn–Zn at 2.61 Å, against 3.00 in the perfect film"}, "from_the_chosen_site_Å": 0.28, "film's_change": {"furthest_move": "O by 2.29 Å", "move_over_0.5_Å": "5 O, 3 Zn and 1 In", "bonds_broken": "2 In–O, 2 Ga–O and 4 Zn–O", "bonds_made": "2 In–O, 2 Ga–O and 4 Zn–O"}, "atoms_within_3.5_Å_xyz": "F 0.00 0.00 0.00; Ga 1.72 -0.77 -0.50; Zn -0.18 2.22 0.30; In -0.04 -0.28 2.27; O 2.28 0.03 1.15; O 0.83 -1.82 -1.91; O -1.98 2.14 -0.12; O -0.31 -2.27 1.82; O -0.14 1.84 2.32; Zn -1.51 -2.65 0.20; O 1.62 2.75 -0.06; O 2.67 0.15 -1.83; O -2.80 -1.37 1.06; O 2.42 -2.52 -0.02", "its_own_atoms'_wavenumbers_cm⁻¹": [372, 286, 205], "trapped_electrons'_Kohn–Sham_level_from_the_conduction_edge_eV": {"r²SCAN": -0.32, "HSE06": -0.88, "DD-PBE0": -1.73, "HISS": -1.34, "HSE06, relaxed": -0.99}, "formation_energy_eV": {"r²SCAN": 0.68, "HSE06": 0.64, "DD-PBE0": 0.26, "HISS": 0.51, "HSE06, relaxed": 0.59}, "of_which_the_images'_correction_in_r²SCAN_eV": 0.09, "to_add_for_a_free_energy_eV": {"against": "1 bar of F₂ and 0.2 bar of O₂"}}], "between_the_charges'_forms_in_r²SCAN_Å": {"+1 and −1": 0.1}, "levels_from_the_conduction_edge_eV": {"(+1/−1)": {"r²SCAN": 0.86, "HSE06": 0.69, "DD-PBE0": 0.3, "HISS": 0.44, "HSE06, relaxed": 0.66}}, "stablest_of_these_charges_at_the_conduction_edge,_before_any_hop": {"r²SCAN": "+1", "HSE06": "+1", "DD-PBE0": "+1", "HISS": "+1", "HSE06, relaxed": "+1"}, "those_methods_agree_on_it": true, "formation_energy_of_this_site's_bare_vacancy,_before_any_settling_elsewhere,_by_charge_eV": {"+2": {"r²SCAN": 2.87, "HSE06": 3.25, "DD-PBE0": 4.13, "HISS": 4.33}, "0": {"r²SCAN": 4.33, "HSE06": 4.21, "DD-PBE0": 4.31, "HISS": 4.76, "HSE06, relaxed": 4.2}}, "energy_of_filling_it_from_½F₂,_with_electrons_at_the_conduction_edge_eV": {"from charge 0 to +1": {"r²SCAN": -5.38, "HSE06": -4.96, "DD-PBE0": -4.65, "HISS": -5.14, "HSE06, relaxed": -4.92}, "from charge +2 to +1": {"r²SCAN": -3.92, "HSE06": -4.0, "DD-PBE0": -4.48, "HISS": -4.71}}, "if_it_parts_into_that_vacancy_and_a_distant_ion": {"added_ions_compared_in_this_cell": 2, "level_(+1/−1)_with_that_sum,_from_the_conduction_edge_eV": {"r²SCAN": 0.73, "HSE06": 0.63, "DD-PBE0": 0.26, "HISS": 0.44, "HSE06, relaxed": 0.6}}, "notes": ["At charge −1, in r²SCAN, the highest filled level lies within 0.55 eV of the conduction edge, so in a larger cell the band may take its electrons.", "At charge −1, the film doesn't go back once the defect is undone, but in r²SCAN stays 0.49 eV over where it began.", "In r²SCAN, HSE06, DD-PBE0, HISS and relaxed HSE06 it's a shallow donor here, unless the ion can leave its site behind, and this form at −1 is at most metastable."], "note_on_the_runs": "A run of rough relaxations has up to four, with the time of all and the steps of the longest.", "run_times": ["rough r²SCAN relaxations of a search, in our DFT code, 29 runs (168 atoms): 107 to 1,907 s each on 4 vCPUs (AMD EPYC, Intel Xeon).", "relaxations with a learned potential, and not DFT (168 atoms): 6 s on one shared H100.", "r²SCAN relaxation and single point, in our DFT code, 4 runs (168 atoms): 340 to 523 s each on 8 vCPUs (Intel Xeon).", "single points in HSE06, DD-PBE0, HISS, with the search for lower states, in our DFT code, 2 runs (168 atoms): 55 s each on one H100.", "HSE06 relaxation and single point, in our DFT code, 2 runs (168 atoms): 27 to 38 s each on one H100.", "r²SCAN force constants by finite differences, in our DFT code, 3 runs (168 atoms): 164 to 865 s each on 8 vCPUs (AMD EPYC, Intel Xeon).", "the molecule F₂ in each method, with its modes, in our DFT code (2 atoms): 166 s on 8 vCPUs (AMD EPYC).", "the molecule O₂ in each method, in our DFT code (2 atoms): 69 s on one H200.", "rough r²SCAN relaxations of a search, in our DFT code (168 atoms): 43 s on 8 vCPUs (AMD EPYC).", "r²SCAN relaxation and single point, in our DFT code (168 atoms): 14 s on one H100.", "single points in HSE06, DD-PBE0, HISS, with the search for lower states, in our DFT code (168 atoms): 38 s on one H200.", "HSE06 relaxation and single point, in our DFT code (168 atoms): 26 s on one H200.", "single points in r²SCAN, HSE06, DD-PBE0, HISS, with the search for lower states, in our DFT code (168 atoms): 129 s on one H100.", "single points in HSE06, with the search for lower states, in our DFT code (168 atoms): 36 s on one H200."]}